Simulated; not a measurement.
{"formula": "Na2TeO3", "space_group": "P2_1/c", "property": "orbital make-up of the electronic states", "method": {"name": "r²SCAN, with Löwdin's projections of the states", "program": "our DFT code", "known_error": "In our tests on 61 crystals, our DFT code and VASP agreed within 0.05 eV on a centre and 1 point on a share nine times in ten, but another choice of orbitals often changes a share by 10 to 60% of itself, and typically moves a centre by 0.1 eV, or by 0.3 for an early metal's d and 0.7 for a metal's p."}, "notes": ["Our DFT code projects the states on free atoms' orbitals, made orthogonal by Löwdin's method, and our own script averages over energy, so counts and shares are approximate.", "A shell's centre is the mean energy of the middle 80% of its filled states, over all its element's atoms, and its marks are the means around their 10% and 90% points. Its count includes its share of the bonds, so a formally empty shell has one too.", "What a shell has below the lowest energy that is counted, as in the 2s bands of N, O and F, is left out, so its count can be short.", "Energies are from the valence-band top, and states are counted down to −12 eV, or −17 for Te 5s. A shell may have gaps between its marks, so its centre is a mean and needn't be a level. Weight in a distant band can pull a mark far out, and the centre too.", "The shares of the highest filled and the lowest empty state are means over any states that are degenerate with them. Those within 0.3 eV can differ, since a flatter band nearby can outweigh that state.", "The rest of the states lies in shells that aren't named, such as most elements' outer s, or in no orbital, as between the atoms. Most metals' empty p shells aren't projected on, so their neighbours' counts and shares take in part of that weight.", "These states are calculated without spin–orbit coupling, which would split Te 5p.", "The remaining notes are on the crystal's structure and ground state.", "The gap in r²SCAN is typically 20 to 30% too narrow, by our tests."], "caution": "The crystal's structure or ground state is in some doubt; see the notes after the results.", "structure": {"cell": {"a": 4.937, "b": 10.231, "c": 6.84, "beta": 91.95}, "sites": [["Na", "4e", 0.2435, 0.2468, 0.4051], ["Na", "4e", 0.2549, 0.5866, 0.8589], ["Te", "4e", 0.2387, 0.5825, 0.3327], ["O", "4e", 0.14, 0.0954, 0.1501], ["O", "4e", 0.2511, 0.0631, 0.6645], ["O", "4e", 0.2719, 0.7164, 0.145]], "relaxed_in": "r²SCAN", "starting_structure": "a measured one from the Crystallography Open Database"}, "values": {"filled_shells": {"Te 5s": {"electrons_per_atom": 1.3, "centre_eV": -8.12, "lower_mark_eV": -9.7, "upper_mark_eV": -0.8}, "Te 5p": {"electrons_per_atom": 2.0, "centre_eV": -4.1, "lower_mark_eV": -5.5, "upper_mark_eV": -1.2}, "O 2p": {"electrons_per_atom": 5.1, "centre_eV": -2.34, "lower_mark_eV": -5.0, "upper_mark_eV": -1.0}}, "shares_within_0.3_eV_of_the_valence_band_top_percent": {"O 2p": 66, "Te 5p": 16, "Te 5s": 13, "the rest": 4}, "shares_within_0.3_eV_of_the_conduction_band_bottom_percent": {"Te 5p": 56, "O 2p": 24, "Te 5s": 1, "the rest": 18}, "shares_of_the_highest_filled_state_percent": {"O 2p": 64, "Te 5p": 17, "Te 5s": 15, "the rest": 4}, "shares_of_the_lowest_empty_state_percent": {"Te 5p": 59, "O 2p": 24, "Te 5s": 1, "the rest": 16}}, "ground_state": {"method": "r²SCAN", "program": "our DFT code", "energy_above_hull_meV_per_atom": 0, "magnetic_order": "none"}, "notes_on_the_results": {"notes": ["The remaining notes are on the crystal's structure and ground state.", "Learned potentials relaxed some other structures of this formula and put them higher, and DFT didn't calculate them, so one may still be lower."]}, "run_times": {"this_property": ["Our DFT code, r²SCAN single point with density of states (24 atoms, 60 k-points, 528-point k-mesh for the density of states): 38 s on 16 vCPUs (AMD EPYC)."]}}